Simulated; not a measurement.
{"series": "Guests put into the same voids of amorphous ZrB₂, in which only the guest changes", "guest": "Si", "host": "amorphous ZrB₂", "what": "One extra Si atom, put in turn into each cell's roomiest void and the roomiest that lies 4.5 Å or more from that, and the lowest way that was found out of the place in which it comes to rest. That can be the site of a host atom, which it has pushed away. These are single hops, often uphill or with neighbours moving too, and not a path across the film.", "method": "Plane-wave PAW DFT in our DFT code, in neutral cells at the host's own lattice, with a Gaussian smearing of 0.1 eV and no vibrational terms. r²SCAN relaxed the atoms to about 0.025 eV/Å, and ran climbing-image elastic bands to 0.06, at the one k-point (¼, ¼, ¼) and without the program's default test that a top has only one unstable direction. Its energies are single points with a search for lower electronic states, on a shifted 2×2×2 mesh, with a smooth cutoff centred on 510 eV, and are extrapolated to no smearing. PBEsol and RPBE have the same structures, scaled to the host's volume in that functional, with no relaxation or search of their own, so a very low barrier can come out negative. They start from r²SCAN's state, or for a foreign guest from V to Ni afresh, with a moment on it.", "search": "The learned potential PET-MAD-S 1.6 let the guest fall, up to six times, to any lower state that it found within 2 Å or behind a barrier under 0.3 eV. It then pulled it in up to 16 directions until it rested in a well 2 Å or more away, and relaxed up to six of those paths. r²SCAN ran up to four of the lowest. From r²SCAN's start, another learned potential then made bands to up to 32 points around the guest, and r²SCAN ran up to three of the lowest. Where r²SCAN met a lower start, both searches proposed again from there, for up to six rounds in all. r²SCAN's lowest band from the last start that moves the guest 1.8 Å or more is given, with any that ends in a well preferred. In 2 of the voids a like guest's result pointed to a much lower path or site, so its path, or its whole structure with this guest in its place, was tried too, with more rounds from any lower start. ", "definitions": "The solution energy is the cell's with the guest, less the host's and that of an atom of the guest's element. Where the host relaxed to a lower state once the guest was taken out, that state is the reference (host_settled_by_eV). The barrier is the path's top over its start, and the top over the element is the sum of those two. Any settling of the glass along the path counts in its top and end. An element's reference is its crystal, relaxed in each functional: diamond-type Si. A rate is (kT/h) exp(−barrier/kT), with that prefactor assumed, for a guest that is already at the start. It ignores the hop back, and so is no rate of diffusion. Neighbours lie within 0.45 Å of the sum of the two covalent radii. Charges and volumes are Bader's, and are null where the program warned of unstable basins at or beside the guest, and for Be, whose charges proved erratic. Moments are Hirshfeld's, and in a host that is otherwise no magnet a small one on the cell alone may be an artefact. atoms_near lists those within 3.6 Å of the guest, by their x, y and z from it in Å. band is at the one k-point, and gives each image's distance of the guest from its start in Å, and its energy in eV. Of the other bands, an unfinished one was usually stopped as too high, so its top is no saddle, and one to no well ends under 0.05 eV below its top. band's_warnings are the program's own codes. estimated_change_at_a_relaxed_volume_eV comes from the pressures and the bulk modulus, and isn't included in any value.", "lab_check": "This missed its check. It rests on three loose measurements of Cu's activation energy, with a mark of 25% on average. The last probably includes the energy of solution, and our mean top over the element is 58% under it. We found no value that we could use for amorphous Ta–N, Ta–Si–N, Ti–Si–N, W–N or a carbide. In 32 scored cases in metallic glasses the same barrier was on average 53% off, and too low in all. So these single hops' barriers and rates shouldn't be taken for those of long-range diffusion. No solution energy was checked.", "known_errors": "Sites differ, so in nitrides and carbides a case's mean solution energy has a standard error of about 0.24 eV (34% of its typical size), and its mean barrier one of 0.23 eV (18%). In other hosts those are 0.16 eV (26%) and 0.18 eV (16%). A missed path leaves a barrier too high, and a missed site leaves a solution energy too high and usually its barrier too low. A settling of the glass that no run exposed counts as binding, and leaves a solution energy too low. The later rounds of the search lowered the first round's top by over 0.1 eV in 161 of 791 voids. In 5% of hops the motion across the top is chiefly the host's, so the barrier of the guest's own step may differ. In 15 cases, a search twice as hard from another seed moved 90 solution energies by a mean of 0.24 eV (31% of their mean size): 22 down and 14 up by over 0.1 eV, and at worst by 2.0. It moved 88 barriers by a mean of 0.29 eV (22% of their mean size): 22 down and 24 up by over 0.1 eV, and at worst by 2.5. It moved those 15 cases' mean barriers by a mean of 0.16 eV (12% of their mean size). Going from the one k-point to the mesh moved 1309 barriers of voids and vacancies by a mean of 0.05 eV (5% of their mean size), and a 3×3×3 mesh then moved 16 voids' barriers by a mean of 0.02 eV (1% of their mean size). VASP's r²SCAN, on the same structures, differed from 23 barriers by a mean of 0.005 eV (0.5% of their mean size). The test of a top's order left 13 voids' barriers unchanged, 12 of them in metallic glasses. Three more, in trial cells of nitrides, gave no comparison, as the repeat found a lower start. No larger cell was tried.", "the_host": {"cells": "3 periodic cells with no surface, chosen from four or five for a low energy and no strong Bragg peak, though so small a cell can be partly ordered or demixed. Learned potentials quenched them from the melt (NEP89, under 1 GPa, at about 9 and 40 K/ps). The learned PET-MAD-S 1.6 annealed each briefly and kept whichever of 600 or more local disturbances, swaps of unlike atoms among them, lowered it, and r²SCAN relaxed it to about zero stress. Such a glass can still settle further, and a deposited film can be more porous, less pure or crystalline.", "atoms_in_a_cell": {"B": 80, "Zr": 40}, "in_r²SCAN_without_spin": {"density_g_cm3": 5.58, "one_cell's_rough_bulk_modulus_GPa": 190, "states_at_the_Fermi_level_per_eV_and_atom": 0.25, "mean_Bader_charges_e": {"B": -0.79, "Zr": 1.57}}}, "over_the_voids": {"solution_energy_eV": {"count": 6, "mean": {"r²SCAN": 0.37, "PBEsol": -0.01, "RPBE": 0.31}, "r²SCAN's_range": [-0.2, 0.93], "r²SCAN's_standard_error": 0.18, "methods'_agreement_beyond_0.05_eV": {"on_each_member's_sign": {"agree": 4, "disagree": 2}, "on_each_pair's_order": {"agree": 14, "disagree": 1}}}, "barrier_eV": {"count": 6, "mean": {"r²SCAN": 1.4, "PBEsol": 1.51, "RPBE": 1.36}, "r²SCAN's_range": [1.13], "r²SCAN's_standard_error": 0.08, "methods'_agreement_beyond_0.05_eV": {"on_each_member's_sign": {"agree": 6, "disagree": 0}, "on_each_pair's_order": {"agree": 7, "disagree": 4, "too_close_to_tell": 4}}}, "top_over_the_element_eV": {"count": 6, "mean": {"r²SCAN": 1.77, "PBEsol": 1.5, "RPBE": 1.66}, "r²SCAN's_range": [0.93, 2.39], "r²SCAN's_standard_error": 0.21, "methods'_agreement_beyond_0.05_eV": {"on_each_member's_sign": {"agree": 6, "disagree": 0}, "on_each_pair's_order": {"agree": 13, "disagree": 2}}}}, "voids": [{"cell": 1, "doubts": ["Some of these results are doubtful; see the notes after them."], "solution_energy_eV": {"r²SCAN": 0.48, "PBEsol": 0.15, "RPBE": 0.44}, "end_over_start_eV": {"PBEsol": 0.77, "RPBE": 0.63}, "log10_of_the_hop's_rate_per_s": {"100 °C": {"r²SCAN": -9.2, "PBEsol": -9.9, "RPBE": -8.1, "spread": 1.8}, "400 °C": {"r²SCAN": 0.9, "PBEsol": 0.5, "RPBE": 1.5, "spread": 1.0}}, "in_r²SCAN": {"start's_distance_from_the_void_Å": 0.5, "at_the_start": {"neighbours": {"B": {"count": 4, "shortest_Å": 2.04, "mean_Å": 2.07}, "Zr": {"count": 5, "shortest_Å": 2.55, "mean_Å": 2.68}}, "charge_e": 0.55, "volume_Å³": 11.2, "moment_μB": 0.0, "atoms_near": "B 0.88 -0.36 1.81; B 0.21 -0.42 -2.01; B 1.26 0.79 -1.43; B -0.07 -1.89 0.96; Zr -2.45 -0.70 0.18; Zr 1.81 1.73 0.84; Zr 2.10 -1.63 -0.10; Zr -0.96 2.30 -1.14; B -0.50 -1.10 2.45; Zr -1.10 1.52 2.06; B -1.49 0.08 -2.48; B 1.78 -0.62 -2.68; Zr -1.20 -2.86 -1.16; B 2.53 -0.40 2.26; B 1.53 2.54 -1.74; B -2.85 2.00 0.39; B -0.05 3.42 0.96"}, "host_atoms_displaced_over_1_Å_at_the_start": {}, "rise_in_the_cell's_pressure_on_insertion_GPa": 1.65, "estimated_change_at_a_relaxed_volume_eV": {"solution_energy": -0.07, "barrier": -0.02}, "at_the_top": {"neighbours": {"B": {"count": 4, "shortest_Å": 1.99, "mean_Å": 2.13}, "Zr": {"count": 7, "shortest_Å": 2.7, "mean_Å": 2.9}}, "charge_e": 0.26, "volume_Å³": 13.8, "moment_μB": 0.0}, "moving_most_across_the_top": "B, 2.9 Å from the guest", "at_the_end": {"neighbours": {"B": {"count": 4, "shortest_Å": 1.98, "mean_Å": 2.1}, "Zr": {"count": 6, "shortest_Å": 2.65, "mean_Å": 2.82}}, "charge_e": 0.4, "volume_Å³": 13.3, "moment_μB": 0.0}, "jump_Å": 2.14, "neighbours_left_behind": 4, "other_atoms_that_moved_over_1_Å": ["B 3.8", "B 1.1"], "band": [[0.0, 0.0], [0.2, 0.53], [0.3, 0.69], [0.3, 0.87], [0.4, 0.96], [0.8, 1.07], [1.8, 0.66], [2.1, 0.56], [2.2], [2.2, 0.7], [2.1, 0.52]], "other_bands'_tops_eV": ["2.39 (unfinished)", "2.41 (unfinished)", "2.58 (unfinished)"], "moved_with_spin": false, "rise_in_the_cell's_pressure_from_start_to_top_GPa": 0.29}, "notes_on_the_results": {"doubts": ["The motion across the top is chiefly that of other atoms, so the barrier of the hopping atom's own step may differ."]}}, {"cell": 1, "solution_energy_eV": {"r²SCAN": 0.76, "PBEsol": 0.35, "RPBE": 0.67}, "barrier_eV": {"r²SCAN": 1.28, "PBEsol": 1.79, "RPBE": 1.35}, "top_over_the_element_eV": {"r²SCAN": 2.04, "PBEsol": 2.14, "RPBE": 2.02}, "end_over_start_eV": {"r²SCAN": 0.7, "PBEsol": 1.21, "RPBE": 0.79}, "log10_of_the_hop's_rate_per_s": {"100 °C": {"r²SCAN": -4.4, "PBEsol": -11.3, "RPBE": -5.3, "spread": 6.9}, "400 °C": {"r²SCAN": 3.5, "PBEsol": -0.3, "RPBE": 3.1, "spread": 3.8}}, "in_r²SCAN": {"start's_distance_from_the_void_Å": 0.7, "at_the_start": {"neighbours": {"B": {"count": 4, "shortest_Å": 1.97, "mean_Å": 2.15}, "Zr": {"count": 5, "shortest_Å": 2.61, "mean_Å": 2.78}}, "charge_e": 0.38, "volume_Å³": 14.1, "moment_μB": 0.0}, "host_atoms_displaced_over_1_Å_at_the_start": {"B": 1}, "rise_in_the_cell's_pressure_on_insertion_GPa": 1.48, "estimated_change_at_a_relaxed_volume_eV": {"solution_energy": -0.06, "barrier": -0.21}, "at_the_top": {"neighbours": {"B": {"count": 3, "shortest_Å": 1.93, "mean_Å": 1.99}, "Zr": {"count": 5, "shortest_Å": 2.48, "mean_Å": 2.81}}, "charge_e": 0.62, "volume_Å³": 13.8, "moment_μB": 0.0}, "moving_most_across_the_top": "the guest", "at_the_end": {"neighbours": {"B": {"count": 4, "shortest_Å": 2.01, "mean_Å": 2.09}, "Zr": {"count": 6, "shortest_Å": 2.57, "mean_Å": 2.87}}, "charge_e": 0.48, "volume_Å³": 13.6, "moment_μB": 0.0}, "jump_Å": 2.35, "neighbours_left_behind": 4, "other_atoms_that_moved_over_1_Å": ["B 2.1", "B 1.0"], "band": [[0.0, 0.0], [0.1, 0.42], [0.4, 0.52], [1.2, 0.96], [1.8, 1.3], [2.1, 1.0], [2.4, 0.78]], "other_bands'_tops_eV": ["2.11", "1.60 (unfinished)", "1.98 (unfinished)", "2.11 (unfinished)"], "moved_with_spin": false, "rise_in_the_cell's_pressure_from_start_to_top_GPa": 1.86}}, {"cell": 2, "doubts": ["Some of these results are doubtful; see the notes after them."], "solution_energy_eV": {"r²SCAN": -0.2, "PBEsol": -0.62, "RPBE": -0.3}, "barrier_eV": {"r²SCAN": 1.13, "PBEsol": 1.4, "RPBE": 1.12}, "top_over_the_element_eV": {"r²SCAN": 0.93, "PBEsol": 0.78, "RPBE": 0.82}, "end_over_start_eV": {"r²SCAN": 0.86, "PBEsol": 1.16, "RPBE": 0.97}, "log10_of_the_hop's_rate_per_s": {"100 °C": {"r²SCAN": -2.4, "PBEsol": -6.0, "RPBE": -2.2, "spread": 3.8}, "400 °C": {"r²SCAN": 4.7, "PBEsol": 2.7, "RPBE": 4.8, "spread": 2.1}}, "in_r²SCAN": {"start's_distance_from_the_void_Å": 0.3, "at_the_start": {"neighbours": {"B": {"count": 2, "shortest_Å": 2.35, "mean_Å": 2.36}, "Zr": {"count": 6, "shortest_Å": 2.67, "mean_Å": 2.79}}, "charge_e": -0.65, "volume_Å³": 17.6, "moment_μB": 0.0}, "host_atoms_displaced_over_1_Å_at_the_start": {}, "rise_in_the_cell's_pressure_on_insertion_GPa": 1.24, "estimated_change_at_a_relaxed_volume_eV": {"solution_energy": -0.04, "barrier": -0.08}, "at_the_top": {"neighbours": {"B": {"count": 2, "shortest_Å": 2.35, "mean_Å": 2.35}, "Zr": {"count": 6, "shortest_Å": 2.72, "mean_Å": 2.79}}, "charge_e": -0.73, "volume_Å³": 18.3, "moment_μB": 0.0}, "moving_most_across_the_top": "B, 3.7 Å from the guest", "at_the_end": {"neighbours": {"B": {"count": 5, "shortest_Å": 2.16, "mean_Å": 2.2}, "Zr": {"count": 5, "shortest_Å": 2.49, "mean_Å": 2.72}}, "charge_e": 0.19, "volume_Å³": 13.3, "moment_μB": 0.0}, "jump_Å": 2.44, "neighbours_left_behind": 4, "other_atoms_that_moved_over_1_Å": ["B 1.9", "B 1.9"], "band": [[0.0, 0.0], [0.0, 0.42], [0.1, 1.16], [0.1], [0.1, 0.97], [0.1, 0.23], [0.3, 0.19], [0.8, 0.76], [1.4], [2.0, 1.09], [2.4, 0.82]], "band's_warnings": ["neb_end_point"], "other_bands'_tops_eV": ["2.03", "2.32", "2.32", "2.89 (unfinished)", "3.05 (unfinished)", "3.12 (unfinished)"], "moved_with_spin": false, "rise_in_the_cell's_pressure_from_start_to_top_GPa": 1.04}, "notes_on_the_results": {"doubts": ["The motion across the top is chiefly that of other atoms, so the barrier of the hopping atom's own step may differ."]}}, {"cell": 2, "solution_energy_eV": {"r²SCAN": 0.93, "PBEsol": 0.58, "RPBE": 0.87}, "barrier_eV": {"r²SCAN": 1.46, "PBEsol": 1.37, "RPBE": 1.35}, "top_over_the_element_eV": {"r²SCAN": 2.39, "PBEsol": 1.95, "RPBE": 2.22}, "end_over_start_eV": {"r²SCAN": 1.24, "PBEsol": 1.22, "RPBE": 1.18}, "log10_of_the_hop's_rate_per_s": {"100 °C": {"r²SCAN": -6.8, "PBEsol": -5.7, "RPBE": -5.3, "spread": 1.5}, "400 °C": {"r²SCAN": 2.2, "PBEsol": 2.9, "RPBE": 3.0, "spread": 0.8}}, "in_r²SCAN": {"start's_distance_from_the_void_Å": 0.3, "at_the_start": {"neighbours": {"B": {"count": 4, "shortest_Å": 2.06, "mean_Å": 2.13}, "Zr": {"count": 5, "shortest_Å": 2.53, "mean_Å": 2.73}}, "charge_e": 0.27, "volume_Å³": 12.5, "moment_μB": 0.0}, "host_atoms_displaced_over_1_Å_at_the_start": {}, "rise_in_the_cell's_pressure_on_insertion_GPa": 1.52, "estimated_change_at_a_relaxed_volume_eV": {"solution_energy": -0.05, "barrier": -0.02}, "at_the_top": {"neighbours": {"B": {"count": 3, "shortest_Å": 1.9, "mean_Å": 2.07}, "Zr": {"count": 4, "shortest_Å": 2.48, "mean_Å": 2.59}}, "charge_e": 0.52, "volume_Å³": 12.1, "moment_μB": 0.0}, "moving_most_across_the_top": "B, 2.8 Å from the guest", "at_the_end": {"neighbours": {"B": {"count": 3, "shortest_Å": 1.89, "mean_Å": 2.07}, "Zr": {"count": 4, "shortest_Å": 2.46, "mean_Å": 2.6}}, "charge_e": 0.48, "volume_Å³": 12.4, "moment_μB": 0.0}, "jump_Å": 2.18, "neighbours_left_behind": 5, "other_atoms_that_moved_over_1_Å": ["B 1.6"], "band": [[0.0, 0.0], [0.5, 0.45], [1.1, 0.85], [1.6, 0.95], [1.9, 1.18], [2.0, 1.54], [2.2, 1.32]], "other_bands'_tops_eV": ["2.36", "2.02 (unfinished)", "2.08 (unfinished)", "3.88 (unfinished)"], "moved_with_spin": false, "rise_in_the_cell's_pressure_from_start_to_top_GPa": 0.21}}, {"cell": 3, "solution_energy_eV": {"PBEsol": -0.2, "RPBE": 0.03}, "barrier_eV": {"r²SCAN": 1.61, "RPBE": 1.5}, "top_over_the_element_eV": {"r²SCAN": 1.66, "PBEsol": 1.25, "RPBE": 1.54}, "end_over_start_eV": {"r²SCAN": 0.86, "PBEsol": 0.84, "RPBE": 0.89}, "log10_of_the_hop's_rate_per_s": {"100 °C": {"r²SCAN": -8.9, "PBEsol": -6.7, "RPBE": -7.4, "spread": 2.2}, "400 °C": {"r²SCAN": 1.1, "PBEsol": 2.3, "RPBE": 1.9, "spread": 1.2}}, "in_r²SCAN": {"start's_distance_from_the_void_Å": 0.5, "at_the_start": {"neighbours": {"B": {"count": 3, "shortest_Å": 1.99, "mean_Å": 2.09}, "Zr": {"count": 5, "shortest_Å": 2.57, "mean_Å": 2.71}}, "charge_e": 0.52, "volume_Å³": 11.4, "moment_μB": 0.0}, "host_atoms_displaced_over_1_Å_at_the_start": {"B": 1}, "rise_in_the_cell's_pressure_on_insertion_GPa": 1.78, "estimated_change_at_a_relaxed_volume_eV": {"solution_energy": -0.07, "barrier": 0.0}, "at_the_top": {"neighbours": {"B": {"count": 2, "shortest_Å": 1.91, "mean_Å": 2.05}, "Zr": {"count": 4, "shortest_Å": 2.56, "mean_Å": 2.8}}, "charge_e": 0.41, "volume_Å³": 14.1, "moment_μB": 0.0}, "moving_most_across_the_top": "the guest", "at_the_end": {"neighbours": {"B": {"count": 5, "shortest_Å": 1.92, "mean_Å": 2.07}, "Zr": {"count": 4, "shortest_Å": 2.71, "mean_Å": 2.79}}, "charge_e": 1.25, "volume_Å³": 10.3, "moment_μB": 0.0}, "jump_Å": 2.3, "neighbours_left_behind": 4, "other_atoms_that_moved_over_1_Å": ["B 2.3"], "band": [[0.0, 0.0], [0.1, 0.06], [0.2, 0.23], [0.4, 0.82], [0.7, 1.58], [0.9, 1.61], [0.9, 1.53], [1.4, 1.67], [1.8], [2.1], [2.3, 0.98]], "other_bands'_tops_eV": ["1.69", "1.69", "1.69", "1.69", "1.69", "2.23 (unfinished)"], "moved_with_spin": false, "rise_in_the_cell's_pressure_from_start_to_top_GPa": 0.05}}, {"cell": 3, "solution_energy_eV": {"r²SCAN": 0.2, "PBEsol": -0.33, "RPBE": 0.12}, "barrier_eV": {"PBEsol": 1.34, "RPBE": 1.26}, "top_over_the_element_eV": {"r²SCAN": 1.51, "PBEsol": 1.01, "RPBE": 1.38}, "end_over_start_eV": {"r²SCAN": 1.07, "PBEsol": 1.26, "RPBE": 1.07}, "log10_of_the_hop's_rate_per_s": {"100 °C": {"r²SCAN": -4.8, "PBEsol": -5.1, "RPBE": -4.1, "spread": 1.0}, "400 °C": {"r²SCAN": 3.4, "PBEsol": 3.1, "RPBE": 3.7, "spread": 0.6}}, "in_r²SCAN": {"start's_distance_from_the_void_Å": 0.4, "at_the_start": {"neighbours": {"B": {"count": 5, "shortest_Å": 2.03, "mean_Å": 2.14}, "Zr": {"count": 4, "shortest_Å": 2.62, "mean_Å": 2.72}}, "charge_e": 0.7, "volume_Å³": 11.0, "moment_μB": 0.0}, "host_atoms_displaced_over_1_Å_at_the_start": {}, "rise_in_the_cell's_pressure_on_insertion_GPa": 0.88, "estimated_change_at_a_relaxed_volume_eV": {"solution_energy": -0.02, "barrier": -0.02}, "at_the_top": {"neighbours": {"B": {"count": 3, "shortest_Å": 1.96, "mean_Å": 2.12}, "Zr": {"count": 7, "shortest_Å": 2.51, "mean_Å": 2.87}}, "charge_e": 0.02, "volume_Å³": 14.7, "moment_μB": 0.0}, "moving_most_across_the_top": "B, 2.3 Å from the guest", "at_the_end": {"neighbours": {"B": {"count": 3, "shortest_Å": 1.9, "mean_Å": 2.01}, "Zr": {"count": 5, "shortest_Å": 2.52, "mean_Å": 2.75}}, "charge_e": 0.54, "volume_Å³": 13.3, "moment_μB": 0.0}, "jump_Å": 2.13, "neighbours_left_behind": 5, "other_atoms_that_moved_over_1_Å": ["B 2.2"], "band": [[0.0, 0.0], [0.2, 0.28], [0.6, 0.34], [0.8, 0.36], [1.2, 0.55], [1.6], [2.1, 0.78]], "other_bands'_tops_eV": ["1.62 (unfinished)", "2.17 (unfinished)", "2.22 (unfinished)", "2.43 (unfinished)"], "moved_with_spin": false, "rise_in_the_cell's_pressure_from_start_to_top_GPa": 0.43}}], "run_times": ["a search for paths on the learned potential PET-MAD-S 1.6 (121 atoms): 2,245 s on 16 vCPUs (Intel Xeon).", "r²SCAN relaxations and elastic bands in our DFT code, for a guest in a void, 16 runs (121 atoms): 22 to 67 s each on one H100.", "searches for saddles and their ends with a learned potential, and not DFT, 6 runs (121 atoms): 84 to 193 s each on one shared H100.", "searches for lower electronic states, and single points in r²SCAN, PBEsol and RPBE, in our DFT code, 8 runs (120 to 121 atoms): 23 to 62 s each on one H100.", "r²SCAN relaxation of an element's crystal in our DFT code (2 atoms): 6 s on 8 vCPUs (AMD EPYC).", "PBEsol relaxation of an element's crystal in our DFT code (2 atoms): 5 s on 8 vCPUs (AMD EPYC).", "RPBE relaxation of an element's crystal in our DFT code (2 atoms): 6 s on 8 vCPUs (AMD EPYC).", "searches for lower electronic states, and single points in r²SCAN, PBEsol and RPBE, in our DFT code (120 atoms): 20 s on one H200."]}